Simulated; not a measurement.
{"material": "amorphous Ti₀.₆Nb₀.₄O₂.₂ on 4H-SiC", "family": "amorphous insulators on GaN and silicon carbide", "design": {"channel": "4H-SiC", "host": "Ti", "guest": "Nb", "share": 0.4, "nitrogen": 0}, "what": "one periodic stack of amorphous Ti₀.₆Nb₀.₄O₂.₂ and 4H-SiC(0001), with two interfaces", "formula": "Nb12Ti18C120H24O78Si120", "method": "Quenched from the melt with the learned potential PET-MAD, and partly relaxed in r²SCAN with the channel's inner planes held. The barriers use this stack's line-up, HSE06 edges for the channel, and dielectric-dependent PBE0 edges for the vibrating glass. The channel is two mirrored halves, whose backs are capped with hydrogen and face each other across a gap.", "check_against_measurements": {"summary": "Barriers for holes were compared with 18 photoemission values from three groups, mostly of simple oxides on GaN. A change of insulator within one group's values was 0.63 eV off, against 1.03 eV for predicting no change, but among the metal oxides alone it was hardly better than predicting no change. Barriers for electrons failed the same check (1.6 eV off, no better than no change), and oxynitrides, the interface's own dipole and the other properties are unchecked.", "properties": {"barrier for holes": {"bar": "missed, with an error in a change of 0.63 eV, where 0.5 was allowed and predicting no change gives 1.03", "least_change_taken_as_resolved": "0.65 eV"}}, "failed": {"barrier for electrons": "an error in a change of 1.63 eV, against a bar of 0.50 and 1.60 for predicting no change"}}, "known_limit": "Against 12 measured cases on GaN and SiC, ten of this method's conduction edges were within about 0.8 eV, as often high as low. MgO's was about 3 eV too low, and that of an oxide of Al and Ti 1.5 eV too high. So a change in the barrier for electrons between insulators was no better than predicting none.", "caveats": ["By our own rule, a cell is partly crystallised if its cations' strongest Bragg peak is over half a perfect crystal's. Glassy ones have 0.15 to 0.4 of it, and some lie between.", "The hybrid's gaps of these glasses can miss those of real films by about 2 eV either way. Silica's is 9.9 eV against a measured 8.9 (Afanas'ev and Stesmans, 2000), and MgO's barriers on GaN are 2.3 eV for holes and 0.1 for electrons, against a measured 1.2 and 2.8 (Supardan and colleagues, 2019)."], "quench_ps": 13.8, "partly_crystallised": false, "strongest_bragg_peak_of_the_cations": 0.299, "barriers_ev": {"electrons": -0.068, "holes": 1.933}, "r2scan_gap_at_one_k_point_ev": 1.954, "largest_force_left_ev_angstrom": 0.127, "structure_from_learned_potential": {"lattice_angstrom": [[9.228, 5.328, 0.0], [-9.228, 5.328, 0.0], [0.0, 0.0, 45.68]], "sites_fractional": [["Si", 0.9979, 0.5027, 0.5987], ["Si", 0.1642, 0.8348, 0.6008], ["Si", 0.0022, 0.0079, 0.6001], ["Si", 0.1647, 0.3382, 0.5998], ["Si", 0.3281, 0.6706, 0.6009], ["Si", 0.3311, 0.1728, 0.5996], ["Si", 0.4936, 0.5067, 0.6015], ["Si", 0.6613, 0.8384, 0.601], ["Si", 0.4981, 0.0046, 0.6007], ["Si", 0.6632, 0.336, 0.6002], ["Si", 0.8269, 0.6647, 0.6006], ["Si", 0.8342, 0.1737, 0.5993], ["C", 0.164, 0.6701, 0.5859], ["C", 0.3311, 0.0037, 0.587], ["C", 0.1664, 0.1725, 0.5855], ["C", 0.3297, 0.505, 0.5863], ["C", 0.4954, 0.8369, 0.5866], ["C", 0.4984, 0.3401, 0.5868], ["C", 0.663, 0.671, 0.5874], ["C", 0.8317, 0.0032, 0.5872], ["C", 0.6643, 0.1694, 0.5864], ["C", 0.8301, 0.501, 0.5859], ["C", 0.9965, 0.8352, 0.5878], ["C", 0.9998, 0.3374, 0.5852], ["Si", 0.1665, 0.6673, 0.5448], ["Si", 0.333, 0.0003, 0.5452], ["Si", 0.1668, 0.1679, 0.5446], ["Si", 0.3327, 0.5009, 0.5451], ["Si", 0.4989, 0.8338, 0.5452], ["Si", 0.4997, 0.335, 0.5452], ["Si", 0.6657, 0.6673, 0.5455], ["Si", 0.8329, 0.0003, 0.5453], ["Si", 0.6661, 0.167, 0.545], ["Si", 0.8326, 0.4999, 0.5448], ["Si", 0.9993, 0.8334, 0.5455], ["Si", 0.0003, 0.334, 0.5444], ["C", 0.1667, 0.5, 0.5311], ["C", 0.3333, 0.8333, 0.5311], ["C", 0.1667, 1.0, 0.5311], ["C", 0.3333, 0.3333, 0.5311], ["C", 0.5, 0.6667, 0.5311], ["C", 0.5, 0.1667, 0.5311], ["C", 0.6667, 0.5, 0.5311], ["C", 0.8333, 0.8333, 0.5311], ["C", 0.6667, 1.0, 0.5311], ["C", 0.8333, 0.3333, 0.5311], ["C", 0.0, 0.6667, 0.5311], ["C", 0.0, 0.1667, 0.5311], ["Si", 0.1667, 0.5, 0.4897], ["Si", 0.3333, 0.8333, 0.4897], ["Si", 0.1667, 1.0, 0.4897], ["Si", 0.3333, 0.3333, 0.4897], ["Si", 0.5, 0.6667, 0.4897], ["Si", 0.5, 0.1667, 0.4897], ["Si", 0.6667, 0.5, 0.4897], ["Si", 0.8333, 0.8333, 0.4897], ["Si", 0.6667, 1.0, 0.4897], ["Si", 0.8333, 0.3333, 0.4897], ["Si", 0.0, 0.6667, 0.4897], ["Si", 0.0, 0.1667, 0.4897], ["C", 0.1667, 0.6667, 0.4759], ["C", 0.3333, 0.0, 0.4759], ["C", 0.1667, 0.1667, 0.4759], ["C", 0.3333, 0.5, 0.4759], ["C", 0.5, 0.8333, 0.4759], ["C", 0.5, 0.3333, 0.4759], ["C", 0.6667, 0.6667, 0.4759], ["C", 0.8333, 0.0, 0.4759], ["C", 0.6667, 0.1667, 0.4759], ["C", 0.8333, 0.5, 0.4759], ["C", 0.0, 0.8333, 0.4759], ["C", 0.0, 0.3333, 0.4759], ["Si", 0.1667, 0.6667, 0.4345], ["Si", 0.3333, 0.0, 0.4345], ["Si", 0.1667, 0.1667, 0.4345], ["Si", 0.3333, 0.5, 0.4345], ["Si", 0.5, 0.8333, 0.4345], ["Si", 0.5, 0.3333, 0.4345], ["Si", 0.6667, 0.6667, 0.4345], ["Si", 0.8333, 0.0, 0.4345], ["Si", 0.6667, 0.1667, 0.4345], ["Si", 0.8333, 0.5, 0.4345], ["Si", 0.0, 0.8333, 0.4345], ["Si", 0.0, 0.3333, 0.4345], ["C", 1.0, 0.5, 0.4209], ["C", 0.1667, 0.8333, 0.4209], ["C", 0.0, 0.0, 0.4209], ["C", 0.1667, 0.3333, 0.4209], ["C", 0.3333, 0.6667, 0.4209], ["C", 0.3333, 0.1667, 0.4209], ["C", 0.5, 0.5, 0.4209], ["C", 0.6667, 0.8333, 0.4209], ["C", 0.5, 1.0, 0.4209], ["C", 0.6667, 0.3333, 0.4209], ["C", 0.8333, 0.6667, 0.4209], ["C", 0.8333, 0.1667, 0.4209], ["Si", 1.0, 0.5, 0.3794], ["Si", 0.1667, 0.8333, 0.3794], ["Si", 0.0, 0.0, 0.3794], ["Si", 0.1667, 0.3333, 0.3794], ["Si", 0.3333, 0.6667, 0.3794], ["Si", 0.3333, 0.1667, 0.3794], ["Si", 0.5, 0.5, 0.3794], ["Si", 0.6667, 0.8333, 0.3794], ["Si", 0.5, 1.0, 0.3794], ["Si", 0.6667, 0.3333, 0.3794], ["Si", 0.8333, 0.6667, 0.3794], ["Si", 0.8333, 0.1667, 0.3794], ["C", 0.1667, 0.6667, 0.3656], ["C", 0.3333, 0.0, 0.3656], ["C", 0.1667, 0.1667, 0.3656], ["C", 0.3333, 0.5, 0.3656], ["C", 0.5, 0.8333, 0.3656], ["C", 0.5, 0.3333, 0.3656], ["C", 0.6667, 0.6667, 0.3656], ["C", 0.8333, 0.0, 0.3656], ["C", 0.6667, 0.1667, 0.3656], ["C", 0.8333, 0.5, 0.3656], ["C", 0.0, 0.8333, 0.3656], ["C", 0.0, 0.3333, 0.3656], ["H", 0.1667, 0.6667, 0.3422], ["H", 0.3333, 0.0, 0.3422], ["H", 0.1667, 0.1667, 0.3422], ["H", 0.3333, 0.5, 0.3422], ["H", 0.5, 0.8333, 0.3422], ["H", 0.5, 0.3333, 0.3422], ["H", 0.6667, 0.6667, 0.3422], ["H", 0.8333, 0.0, 0.3422], ["H", 0.6667, 0.1667, 0.3422], ["H", 0.8333, 0.5, 0.3422], ["H", 0.0, 0.8333, 0.3422], ["H", 0.0, 0.3333, 0.3422], ["Si", 0.9991, 0.496, 0.0015], ["Si", 0.1672, 0.8317, 0.9984], ["Si", 0.9983, 0.9976, 0.0004], ["Si", 0.1698, 0.3349, 0.9993], ["Si", 0.3353, 0.6672, 0.0004], ["Si", 0.3333, 0.1676, 0.0002], ["Si", 0.5015, 0.505, 0.0003], ["Si", 0.6681, 0.8368, 0.0008], ["Si", 0.5039, 0.0032, 0.9997], ["Si", 0.6695, 0.3388, 0.9998], ["Si", 0.8325, 0.6692, 0.9997], ["Si", 0.8336, 0.1685, 0.0008], ["C", 0.1672, 0.6658, 0.0131], ["C", 0.334, 0.9998, 0.0126], ["C", 0.1657, 0.1667, 0.0133], ["C", 0.3339, 0.5005, 0.014], ["C", 0.5005, 0.8349, 0.0139], ["C", 0.5015, 0.3364, 0.0131], ["C", 0.6674, 0.6698, 0.0143], ["C", 0.8337, 0.0018, 0.0142], ["C", 0.6679, 0.1713, 0.0139], ["C", 0.835, 0.5033, 0.0138], ["C", 0.0015, 0.8326, 0.0135], ["C", 0.0027, 0.3316, 0.0142], ["Si", 0.1668, 0.6668, 0.0549], ["Si", 0.3333, 0.9997, 0.0546], ["Si", 0.1662, 0.1668, 0.0549], ["Si", 0.3333, 0.4999, 0.0552], ["Si", 0.5001, 0.8336, 0.0552], ["Si", 0.5005, 0.3339, 0.0549], ["Si", 0.6668, 0.6672, 0.0553], ["Si", 0.8334, 0.0003, 0.0553], ["Si", 0.6667, 0.1677, 0.0551], ["Si", 0.8335, 0.5007, 0.0551], ["Si", 0.0004, 0.833, 0.0549], ["Si", 0.0007, 0.3327, 0.0553], ["C", 0.1667, 0.5, 0.0688], ["C", 0.3333, 0.8333, 0.0688], ["C", 0.1667, 1.0, 0.0688], ["C", 0.3333, 0.3333, 0.0688], ["C", 0.5, 0.6667, 0.0688], ["C", 0.5, 0.1667, 0.0688], ["C", 0.6667, 0.5, 0.0688], ["C", 0.8333, 0.8333, 0.0688], ["C", 0.6667, 1.0, 0.0688], ["C", 0.8333, 0.3333, 0.0688], ["C", 0.0, 0.6667, 0.0688], ["C", 0.0, 0.1667, 0.0688], ["Si", 0.1667, 0.5, 0.1102], ["Si", 0.3333, 0.8333, 0.1102], ["Si", 0.1667, 1.0, 0.1102], ["Si", 0.3333, 0.3333, 0.1102], ["Si", 0.5, 0.6667, 0.1102], ["Si", 0.5, 0.1667, 0.1102], ["Si", 0.6667, 0.5, 0.1102], ["Si", 0.8333, 0.8333, 0.1102], ["Si", 0.6667, 1.0, 0.1102], ["Si", 0.8333, 0.3333, 0.1102], ["Si", 0.0, 0.6667, 0.1102], ["Si", 0.0, 0.1667, 0.1102], ["C", 0.1667, 0.6667, 0.124], ["C", 0.3333, 0.0, 0.124], ["C", 0.1667, 0.1667, 0.124], ["C", 0.3333, 0.5, 0.124], ["C", 0.5, 0.8333, 0.124], ["C", 0.5, 0.3333, 0.124], ["C", 0.6667, 0.6667, 0.124], ["C", 0.8333, 0.0, 0.124], ["C", 0.6667, 0.1667, 0.124], ["C", 0.8333, 0.5, 0.124], ["C", 0.0, 0.8333, 0.124], ["C", 0.0, 0.3333, 0.124], ["Si", 0.1667, 0.6667, 0.1654], ["Si", 0.3333, 0.0, 0.1654], ["Si", 0.1667, 0.1667, 0.1654], ["Si", 0.3333, 0.5, 0.1654], ["Si", 0.5, 0.8333, 0.1654], ["Si", 0.5, 0.3333, 0.1654], ["Si", 0.6667, 0.6667, 0.1654], ["Si", 0.8333, 0.0, 0.1654], ["Si", 0.6667, 0.1667, 0.1654], ["Si", 0.8333, 0.5, 0.1654], ["Si", 0.0, 0.8333, 0.1654], ["Si", 0.0, 0.3333, 0.1654], ["C", 1.0, 0.5, 0.179], ["C", 0.1667, 0.8333, 0.179], ["C", 0.0, 0.0, 0.179], ["C", 0.1667, 0.3333, 0.179], ["C", 0.3333, 0.6667, 0.179], ["C", 0.3333, 0.1667, 0.179], ["C", 0.5, 0.5, 0.179], ["C", 0.6667, 0.8333, 0.179], ["C", 0.5, 1.0, 0.179], ["C", 0.6667, 0.3333, 0.179], ["C", 0.8333, 0.6667, 0.179], ["C", 0.8333, 0.1667, 0.179], ["Si", 1.0, 0.5, 0.2205], ["Si", 0.1667, 0.8333, 0.2205], ["Si", 0.0, 0.0, 0.2205], ["Si", 0.1667, 0.3333, 0.2205], ["Si", 0.3333, 0.6667, 0.2205], ["Si", 0.3333, 0.1667, 0.2205], ["Si", 0.5, 0.5, 0.2205], ["Si", 0.6667, 0.8333, 0.2205], ["Si", 0.5, 1.0, 0.2205], ["Si", 0.6667, 0.3333, 0.2205], ["Si", 0.8333, 0.6667, 0.2205], ["Si", 0.8333, 0.1667, 0.2205], ["C", 0.1667, 0.6667, 0.2343], ["C", 0.3333, 0.0, 0.2343], ["C", 0.1667, 0.1667, 0.2343], ["C", 0.3333, 0.5, 0.2343], ["C", 0.5, 0.8333, 0.2343], ["C", 0.5, 0.3333, 0.2343], ["C", 0.6667, 0.6667, 0.2343], ["C", 0.8333, 0.0, 0.2343], ["C", 0.6667, 0.1667, 0.2343], ["C", 0.8333, 0.5, 0.2343], ["C", 0.0, 0.8333, 0.2343], ["C", 0.0, 0.3333, 0.2343], ["H", 0.1667, 0.6667, 0.2577], ["H", 0.3333, 0.0, 0.2577], ["H", 0.1667, 0.1667, 0.2577], ["H", 0.3333, 0.5, 0.2577], ["H", 0.5, 0.8333, 0.2577], ["H", 0.5, 0.3333, 0.2577], ["H", 0.6667, 0.6667, 0.2577], ["H", 0.8333, 0.0, 0.2577], ["H", 0.6667, 0.1667, 0.2577], ["H", 0.8333, 0.5, 0.2577], ["H", 0.0, 0.8333, 0.2577], ["H", 0.0, 0.3333, 0.2577], ["O", 0.2851, 0.9769, 0.8502], ["Ti", 0.3404, 0.5212, 0.6641], ["O", 0.6949, 0.2425, 0.7538], ["Ti", 0.6415, 0.4969, 0.9353], ["O", 0.0859, 0.7211, 0.7746], ["O", 0.4616, 0.5359, 0.7273], ["O", 0.2879, 0.1004, 0.6841], ["Nb", 0.1864, 0.0638, 0.839], ["O", 0.2446, 0.8207, 0.6981], ["O", 0.9734, 0.8073, 0.9161], ["O", 0.0167, 0.9907, 0.6902], ["O", 0.5893, 0.9379, 0.7486], ["O", 0.3186, 0.6709, 0.6371], ["O", 0.1416, 0.4878, 0.8014], ["Ti", 0.5604, 0.9034, 0.6655], ["O", 0.2021, 0.3405, 0.908], ["O", 0.0096, 0.2105, 0.6849], ["O", 0.6943, 0.19, 0.9181], ["Ti", 0.2124, 0.7708, 0.8581], ["O", 0.72, 0.0174, 0.6835], ["O", 0.1849, 0.3454, 0.9627], ["O", 0.9068, 0.0827, 0.742], ["O", 0.5547, 0.8706, 0.9162], ["Nb", 0.7528, 0.9391, 0.7652], ["O", 0.3061, 0.7826, 0.8182], ["O", 0.0252, 0.7198, 0.8566], ["Nb", 0.8459, 0.3714, 0.9335], ["O", 0.8157, 0.6712, 0.9639], ["O", 0.0633, 0.5711, 0.9199], ["O", 0.5066, 0.5199, 0.9642], ["O", 0.8057, 0.6352, 0.6358], ["O", 0.1556, 0.5153, 0.6791], ["O", 0.6016, 0.7274, 0.7723], ["O", 0.8588, 0.0122, 0.9156], ["O", 0.5474, 0.2058, 0.808], ["O", 0.3402, 0.6885, 0.7526], ["O", 0.328, 0.1762, 0.965], ["O", 0.5261, 0.0089, 0.9643], ["Nb", 0.7663, 0.5027, 0.668], ["O", 0.2974, 0.3557, 0.6819], ["O", 0.6859, 0.3629, 0.9635], ["O", 0.7306, 0.0508, 0.7949], ["O", 0.6559, 0.4485, 0.8539], ["Nb", 0.4994, 0.6989, 0.9344], ["O", 0.6613, 0.6747, 0.9202], ["O", 0.8354, 0.3633, 0.683], ["O", 0.1843, 0.582, 0.8602], ["O", 0.3275, 0.2576, 0.8403], ["Ti", 0.5193, 0.3425, 0.8264], ["Ti", 0.6878, 0.6157, 0.7805], ["O", 0.5697, 0.3296, 0.6848], ["Ti", 0.4725, 0.1632, 0.6639], ["Ti", 0.2928, 0.2606, 0.9335], ["O", 0.3304, 0.1778, 0.6355], ["Nb", 0.228, 0.674, 0.785], ["O", 0.8221, 0.1689, 0.965], ["O", 0.8216, 0.6281, 0.8091], ["O", 0.6425, 0.8484, 0.6363], ["O", 0.4238, 0.2328, 0.7326], ["Ti", 0.0665, 0.4265, 0.8396], ["O", 0.8999, 0.4284, 0.838], ["O", 0.6788, 0.5044, 0.7504], ["Nb", 0.0285, 0.1554, 0.894], ["O", 0.0278, 0.0355, 0.6352], ["O", 0.338, 0.5905, 0.9126], ["O", 0.3421, 0.6617, 0.9645], ["O", 0.0265, 0.2619, 0.8604], ["O", 0.0309, 0.0251, 0.8642], ["O", 0.1282, 0.006, 0.8006], ["O", 0.1672, 0.8213, 0.9627], ["O", 0.9874, 0.4658, 0.9664], ["O", 0.1629, 0.3417, 0.6362], ["Nb", 0.1522, 0.1515, 0.6671], ["O", 0.7199, 0.8346, 0.7218], ["O", 0.6704, 0.846, 0.9644], ["O", 0.6526, 0.3307, 0.636], ["O", 0.851, 0.1993, 0.6346], ["O", 0.1666, 0.8249, 0.6365], ["Ti", 0.5502, 0.4302, 0.7206], ["O", 0.4626, 0.7251, 0.6882], ["Ti", 0.5066, 0.7229, 0.7304], ["Ti", 0.1587, 0.4629, 0.9308], ["O", 0.9976, 0.5009, 0.6346], ["O", 0.3919, 0.9938, 0.7603], ["O", 0.8673, 0.8295, 0.7717], ["O", 0.9734, 0.3093, 0.9169], ["O", 0.6968, 0.579, 0.6941], ["Ti", 0.8465, 0.5632, 0.8427], ["O", 0.1456, 0.9617, 0.7371], ["O", 0.7838, 0.4837, 0.914], ["O", 0.9797, 0.9753, 0.9651], ["O", 0.4721, 0.5185, 0.637], ["O", 0.4795, 0.3603, 0.9186], ["Ti", 0.1181, 0.7639, 0.9241], ["O", 0.2564, 0.8287, 0.8973], ["O", 0.1677, 0.1056, 0.9132], ["O", 0.966, 0.6377, 0.6816], ["Nb", 0.9696, 0.3389, 0.6638], ["Ti", 0.8652, 0.0052, 0.7051], ["Ti", 0.0557, 0.8754, 0.7702], ["O", 0.5018, 0.014, 0.6373], ["Nb", 0.5912, 0.105, 0.7771], ["O", 0.4871, 0.0485, 0.6926], ["Ti", 0.8602, 0.8481, 0.9371], ["Nb", 0.3422, 0.0372, 0.7234], ["O", 0.5334, 0.477, 0.8018], ["Ti", 0.6717, 0.0379, 0.9386], ["Nb", 0.1513, 0.6985, 0.6689]]}, "structure_after_r2scan": {"lattice_angstrom": [[9.228, 5.328, 0.0], [-9.228, 5.328, 0.0], [0.0, 0.0, 45.68]], "sites_fractional": [["Si", 0.9996, 0.4986, 0.5988], ["Si", 0.166, 0.8309, 0.6003], ["Si", 0.0047, 0.0043, 0.6], ["Si", 0.1668, 0.3344, 0.5992], ["Si", 0.3304, 0.6668, 0.6005], ["Si", 0.3337, 0.1689, 0.599], ["Si", 0.4961, 0.5027, 0.6007], ["Si", 0.6635, 0.8349, 0.6007], ["Si", 0.501, 0.0006, 0.5999], ["Si", 0.6659, 0.3326, 0.5992], ["Si", 0.8295, 0.6612, 0.6006], ["Si", 0.8361, 0.1698, 0.5991], ["C", 0.1657, 0.6663, 0.5858], ["C", 0.3331, 0.0001, 0.5868], ["C", 0.1685, 0.1692, 0.5854], ["C", 0.3317, 0.5017, 0.586], ["C", 0.4974, 0.8332, 0.5864], ["C", 0.5003, 0.3366, 0.5865], ["C", 0.6656, 0.6681, 0.5874], ["C", 0.834, 0.0002, 0.5872], ["C", 0.6667, 0.1663, 0.586], ["C", 0.8327, 0.4984, 0.5857], ["C", 0.9983, 0.8321, 0.5877], ["C", 0.0013, 0.334, 0.5851], ["Si", 0.1667, 0.6665, 0.5448], ["Si", 0.3332, 0.9996, 0.5451], ["Si", 0.1671, 0.1674, 0.5445], ["Si", 0.3329, 0.5004, 0.5449], ["Si", 0.4991, 0.8331, 0.545], ["Si", 0.5, 0.3343, 0.545], ["Si", 0.6663, 0.6669, 0.5454], ["Si", 0.8334, 0.9997, 0.5453], ["Si", 0.6666, 0.1664, 0.5448], ["Si", 0.8331, 0.4996, 0.5447], ["Si", 0.9994, 0.8328, 0.5455], ["Si", 0.0004, 0.3335, 0.5444], ["C", 0.1667, 0.5, 0.5311], ["C", 0.3333, 0.8333, 0.5311], ["C", 0.1667, 1.0, 0.5311], ["C", 0.3333, 0.3333, 0.5311], ["C", 0.5, 0.6667, 0.5311], ["C", 0.5, 0.1667, 0.5311], ["C", 0.6667, 0.5, 0.5311], ["C", 0.8333, 0.8333, 0.5311], ["C", 0.6667, 1.0, 0.5311], ["C", 0.8333, 0.3333, 0.5311], ["C", 0.0, 0.6667, 0.5311], ["C", 0.0, 0.1667, 0.5311], ["Si", 0.1667, 0.5, 0.4897], ["Si", 0.3333, 0.8333, 0.4897], ["Si", 0.1667, 1.0, 0.4897], ["Si", 0.3333, 0.3333, 0.4897], ["Si", 0.5, 0.6667, 0.4897], ["Si", 0.5, 0.1667, 0.4897], ["Si", 0.6667, 0.5, 0.4897], ["Si", 0.8333, 0.8333, 0.4897], ["Si", 0.6667, 1.0, 0.4897], ["Si", 0.8333, 0.3333, 0.4897], ["Si", 0.0, 0.6667, 0.4897], ["Si", 0.0, 0.1667, 0.4897], ["C", 0.1667, 0.6667, 0.4759], ["C", 0.3333, 0.0, 0.4759], ["C", 0.1667, 0.1667, 0.4759], ["C", 0.3333, 0.5, 0.4759], ["C", 0.5, 0.8333, 0.4759], ["C", 0.5, 0.3333, 0.4759], ["C", 0.6667, 0.6667, 0.4759], ["C", 0.8333, 0.0, 0.4759], ["C", 0.6667, 0.1667, 0.4759], ["C", 0.8333, 0.5, 0.4759], ["C", 0.0, 0.8333, 0.4759], ["C", 0.0, 0.3333, 0.4759], ["Si", 0.1667, 0.6667, 0.4345], ["Si", 0.3333, 0.0, 0.4345], ["Si", 0.1667, 0.1667, 0.4345], ["Si", 0.3333, 0.5, 0.4345], ["Si", 0.5, 0.8333, 0.4345], ["Si", 0.5, 0.3333, 0.4345], ["Si", 0.6667, 0.6667, 0.4345], ["Si", 0.8333, 0.0, 0.4345], ["Si", 0.6667, 0.1667, 0.4345], ["Si", 0.8333, 0.5, 0.4345], ["Si", 0.0, 0.8333, 0.4345], ["Si", 0.0, 0.3333, 0.4345], ["C", 1.0, 0.5, 0.4209], ["C", 0.1667, 0.8333, 0.4209], ["C", 0.0, 0.0, 0.4209], ["C", 0.1667, 0.3333, 0.4209], ["C", 0.3333, 0.6667, 0.4209], ["C", 0.3333, 0.1667, 0.4209], ["C", 0.5, 0.5, 0.4209], ["C", 0.6667, 0.8333, 0.4209], ["C", 0.5, 1.0, 0.4209], ["C", 0.6667, 0.3333, 0.4209], ["C", 0.8333, 0.6667, 0.4209], ["C", 0.8333, 0.1667, 0.4209], ["Si", 1.0, 0.5, 0.3794], ["Si", 0.1667, 0.8333, 0.3794], ["Si", 0.0, 0.0, 0.3794], ["Si", 0.1667, 0.3333, 0.3794], ["Si", 0.3333, 0.6667, 0.3794], ["Si", 0.3333, 0.1667, 0.3794], ["Si", 0.5, 0.5, 0.3794], ["Si", 0.6667, 0.8333, 0.3794], ["Si", 0.5, 1.0, 0.3794], ["Si", 0.6667, 0.3333, 0.3794], ["Si", 0.8333, 0.6667, 0.3794], ["Si", 0.8333, 0.1667, 0.3794], ["C", 0.1667, 0.6667, 0.3656], ["C", 0.3333, 0.0, 0.3656], ["C", 0.1667, 0.1667, 0.3656], ["C", 0.3333, 0.5, 0.3656], ["C", 0.5, 0.8333, 0.3656], ["C", 0.5, 0.3333, 0.3656], ["C", 0.6667, 0.6667, 0.3656], ["C", 0.8333, 0.0, 0.3656], ["C", 0.6667, 0.1667, 0.3656], ["C", 0.8333, 0.5, 0.3656], ["C", 0.0, 0.8333, 0.3656], ["C", 0.0, 0.3333, 0.3656], ["H", 0.1667, 0.6667, 0.3422], ["H", 0.3333, 0.0, 0.3422], ["H", 0.1667, 0.1667, 0.3422], ["H", 0.3333, 0.5, 0.3422], ["H", 0.5, 0.8333, 0.3422], ["H", 0.5, 0.3333, 0.3422], ["H", 0.6667, 0.6667, 0.3422], ["H", 0.8333, 0.0, 0.3422], ["H", 0.6667, 0.1667, 0.3422], ["H", 0.8333, 0.5, 0.3422], ["H", 0.0, 0.8333, 0.3422], ["H", 0.0, 0.3333, 0.3422], ["Si", 0.9931, 0.4921, 0.0011], ["Si", 0.1692, 0.8307, 0.9986], ["Si", 0.998, 0.9944, 0.9992], ["Si", 0.1664, 0.3364, 0.0001], ["Si", 0.3385, 0.6663, 0.0], ["Si", 0.3318, 0.1661, 0.9992], ["Si", 0.5019, 0.5016, 0.0002], ["Si", 0.6684, 0.8351, 0.0008], ["Si", 0.4998, 0.9995, 0.0009], ["Si", 0.6659, 0.3349, 0.0003], ["Si", 0.8331, 0.6656, 0.0006], ["Si", 0.8318, 0.1649, 0.0006], ["C", 0.1665, 0.6623, 0.0121], ["C", 0.3326, 0.9996, 0.013], ["C", 0.1645, 0.1657, 0.0122], ["C", 0.3349, 0.4994, 0.014], ["C", 0.501, 0.834, 0.0144], ["C", 0.4985, 0.3327, 0.0132], ["C", 0.6675, 0.668, 0.0141], ["C", 0.8348, 0.0001, 0.0137], ["C", 0.6662, 0.1679, 0.0138], ["C", 0.8314, 0.4999, 0.0146], ["C", 0.0024, 0.8311, 0.0133], ["C", 0.9985, 0.3297, 0.0145], ["Si", 0.1666, 0.6658, 0.0545], ["Si", 0.333, 0.9999, 0.0547], ["Si", 0.1659, 0.1663, 0.0545], ["Si", 0.3338, 0.4999, 0.0552], ["Si", 0.5002, 0.8332, 0.0554], ["Si", 0.4996, 0.3332, 0.0549], ["Si", 0.6667, 0.667, 0.0552], ["Si", 0.8338, 0.0001, 0.0551], ["Si", 0.6666, 0.1671, 0.0551], ["Si", 0.8328, 0.5, 0.0554], ["Si", 0.0006, 0.8328, 0.0548], ["Si", 0.9996, 0.3322, 0.0554], ["C", 0.1667, 0.5, 0.0688], ["C", 0.3333, 0.8333, 0.0688], ["C", 0.1667, 1.0, 0.0688], ["C", 0.3333, 0.3333, 0.0688], ["C", 0.5, 0.6667, 0.0688], ["C", 0.5, 0.1667, 0.0688], ["C", 0.6667, 0.5, 0.0688], ["C", 0.8333, 0.8333, 0.0688], ["C", 0.6667, 1.0, 0.0688], ["C", 0.8333, 0.3333, 0.0688], ["C", 0.0, 0.6667, 0.0688], ["C", 0.0, 0.1667, 0.0688], ["Si", 0.1667, 0.5, 0.1102], ["Si", 0.3333, 0.8333, 0.1102], ["Si", 0.1667, 1.0, 0.1102], ["Si", 0.3333, 0.3333, 0.1102], ["Si", 0.5, 0.6667, 0.1102], ["Si", 0.5, 0.1667, 0.1102], ["Si", 0.6667, 0.5, 0.1102], ["Si", 0.8333, 0.8333, 0.1102], ["Si", 0.6667, 1.0, 0.1102], ["Si", 0.8333, 0.3333, 0.1102], ["Si", 0.0, 0.6667, 0.1102], ["Si", 0.0, 0.1667, 0.1102], ["C", 0.1667, 0.6667, 0.124], ["C", 0.3333, 0.0, 0.124], ["C", 0.1667, 0.1667, 0.124], ["C", 0.3333, 0.5, 0.124], ["C", 0.5, 0.8333, 0.124], ["C", 0.5, 0.3333, 0.124], ["C", 0.6667, 0.6667, 0.124], ["C", 0.8333, 0.0, 0.124], ["C", 0.6667, 0.1667, 0.124], ["C", 0.8333, 0.5, 0.124], ["C", 0.0, 0.8333, 0.124], ["C", 0.0, 0.3333, 0.124], ["Si", 0.1667, 0.6667, 0.1654], ["Si", 0.3333, 0.0, 0.1654], ["Si", 0.1667, 0.1667, 0.1654], ["Si", 0.3333, 0.5, 0.1654], ["Si", 0.5, 0.8333, 0.1654], ["Si", 0.5, 0.3333, 0.1654], ["Si", 0.6667, 0.6667, 0.1654], ["Si", 0.8333, 0.0, 0.1654], ["Si", 0.6667, 0.1667, 0.1654], ["Si", 0.8333, 0.5, 0.1654], ["Si", 0.0, 0.8333, 0.1654], ["Si", 0.0, 0.3333, 0.1654], ["C", 1.0, 0.5, 0.179], ["C", 0.1667, 0.8333, 0.179], ["C", 0.0, 0.0, 0.179], ["C", 0.1667, 0.3333, 0.179], ["C", 0.3333, 0.6667, 0.179], ["C", 0.3333, 0.1667, 0.179], ["C", 0.5, 0.5, 0.179], ["C", 0.6667, 0.8333, 0.179], ["C", 0.5, 1.0, 0.179], ["C", 0.6667, 0.3333, 0.179], ["C", 0.8333, 0.6667, 0.179], ["C", 0.8333, 0.1667, 0.179], ["Si", 1.0, 0.5, 0.2205], ["Si", 0.1667, 0.8333, 0.2205], ["Si", 0.0, 0.0, 0.2205], ["Si", 0.1667, 0.3333, 0.2205], ["Si", 0.3333, 0.6667, 0.2205], ["Si", 0.3333, 0.1667, 0.2205], ["Si", 0.5, 0.5, 0.2205], ["Si", 0.6667, 0.8333, 0.2205], ["Si", 0.5, 1.0, 0.2205], ["Si", 0.6667, 0.3333, 0.2205], ["Si", 0.8333, 0.6667, 0.2205], ["Si", 0.8333, 0.1667, 0.2205], ["C", 0.1667, 0.6667, 0.2343], ["C", 0.3333, 0.0, 0.2343], ["C", 0.1667, 0.1667, 0.2343], ["C", 0.3333, 0.5, 0.2343], ["C", 0.5, 0.8333, 0.2343], ["C", 0.5, 0.3333, 0.2343], ["C", 0.6667, 0.6667, 0.2343], ["C", 0.8333, 0.0, 0.2343], ["C", 0.6667, 0.1667, 0.2343], ["C", 0.8333, 0.5, 0.2343], ["C", 0.0, 0.8333, 0.2343], ["C", 0.0, 0.3333, 0.2343], ["H", 0.1667, 0.6667, 0.2577], ["H", 0.3333, 0.0, 0.2577], ["H", 0.1667, 0.1667, 0.2577], ["H", 0.3333, 0.5, 0.2577], ["H", 0.5, 0.8333, 0.2577], ["H", 0.5, 0.3333, 0.2577], ["H", 0.6667, 0.6667, 0.2577], ["H", 0.8333, 0.0, 0.2577], ["H", 0.6667, 0.1667, 0.2577], ["H", 0.8333, 0.5, 0.2577], ["H", 0.0, 0.8333, 0.2577], ["H", 0.0, 0.3333, 0.2577], ["O", 0.3289, 0.9275, 0.8458], ["Ti", 0.3485, 0.5101, 0.664], ["O", 0.7274, 0.2037, 0.7528], ["Ti", 0.6605, 0.4862, 0.9365], ["O", 0.1141, 0.6723, 0.7727], ["O", 0.4781, 0.5026, 0.7268], ["O", 0.3069, 0.0849, 0.6832], ["Nb", 0.233, 0.0176, 0.835], ["O", 0.2714, 0.8066, 0.6948], ["O", 0.9955, 0.7827, 0.9167], ["O", 0.0392, 0.9739, 0.6897], ["O", 0.6158, 0.8995, 0.7486], ["O", 0.3217, 0.6635, 0.637], ["O", 0.1749, 0.434, 0.8014], ["Ti", 0.5674, 0.8909, 0.6669], ["O", 0.1859, 0.2585, 0.9137], ["O", 0.0162, 0.1883, 0.684], ["O", 0.6798, 0.1605, 0.9188], ["Ti", 0.2414, 0.7268, 0.8586], ["O", 0.7299, 0.9896, 0.6849], ["O", 0.1689, 0.3602, 0.9646], ["O", 0.9316, 0.0501, 0.7415], ["O", 0.5564, 0.8481, 0.9163], ["Nb", 0.7837, 0.8998, 0.7646], ["O", 0.332, 0.7269, 0.817], ["O", 0.0561, 0.6776, 0.8547], ["Nb", 0.8395, 0.3347, 0.9345], ["O", 0.8237, 0.661, 0.9646], ["O", 0.1233, 0.5779, 0.9263], ["O", 0.5159, 0.5149, 0.9641], ["O", 0.8122, 0.629, 0.6358], ["O", 0.1636, 0.5013, 0.6783], ["O", 0.6331, 0.689, 0.7711], ["O", 0.8974, 0.9758, 0.9082], ["O", 0.575, 0.165, 0.8066], ["O", 0.3703, 0.653, 0.7527], ["O", 0.3279, 0.1675, 0.9633], ["O", 0.5077, 0.9956, 0.9649], ["Nb", 0.7811, 0.4929, 0.6669], ["O", 0.3044, 0.3398, 0.6807], ["O", 0.6687, 0.3469, 0.9641], ["O", 0.7594, 0.0105, 0.7938], ["O", 0.6944, 0.4086, 0.8522], ["Nb", 0.5063, 0.6751, 0.9356], ["O", 0.681, 0.6679, 0.9213], ["O", 0.8493, 0.3529, 0.6823], ["O", 0.2106, 0.5349, 0.8613], ["O", 0.363, 0.2141, 0.839], ["Ti", 0.5546, 0.3043, 0.8251], ["Ti", 0.7182, 0.5766, 0.7792], ["O", 0.587, 0.3108, 0.6845], ["Ti", 0.4846, 0.1513, 0.6619], ["Ti", 0.3262, 0.2151, 0.9253], ["O", 0.3366, 0.1717, 0.6351], ["Nb", 0.2516, 0.6207, 0.7845], ["O", 0.8141, 0.1568, 0.9643], ["O", 0.8576, 0.5822, 0.8061], ["O", 0.6444, 0.8406, 0.6361], ["O", 0.4415, 0.2059, 0.7319], ["Ti", 0.0987, 0.3822, 0.839], ["O", 0.9323, 0.3828, 0.8345], ["O", 0.711, 0.474, 0.7479], ["Nb", 0.0643, 0.0885, 0.8873], ["O", 0.0352, 0.0293, 0.6351], ["O", 0.3578, 0.5369, 0.9135], ["O", 0.3688, 0.6707, 0.9646], ["O", 0.0614, 0.2149, 0.8592], ["O", 0.0612, 0.9645, 0.8558], ["O", 0.1792, 0.9658, 0.7963], ["O", 0.1838, 0.829, 0.963], ["O", 0.956, 0.4536, 0.9667], ["O", 0.1662, 0.3355, 0.6357], ["Nb", 0.1673, 0.1385, 0.6663], ["O", 0.746, 0.8046, 0.7208], ["O", 0.6725, 0.8446, 0.9644], ["O", 0.6585, 0.3246, 0.6352], ["O", 0.8538, 0.189, 0.6346], ["O", 0.1695, 0.8168, 0.636], ["Ti", 0.5682, 0.4001, 0.7203], ["O", 0.4789, 0.7012, 0.6881], ["Ti", 0.534, 0.6927, 0.7292], ["Ti", 0.1667, 0.4301, 0.9284], ["O", 0.001, 0.4927, 0.6347], ["O", 0.4244, 0.9678, 0.7565], ["O", 0.8983, 0.7933, 0.7714], ["O", 0.9771, 0.3138, 0.9136], ["O", 0.7039, 0.5601, 0.6929], ["Ti", 0.8818, 0.5199, 0.84], ["O", 0.1646, 0.9169, 0.7351], ["O", 0.8022, 0.4702, 0.9162], ["O", 0.983, 0.9664, 0.9637], ["O", 0.476, 0.5103, 0.6363], ["O", 0.5062, 0.3565, 0.9154], ["Ti", 0.1533, 0.7578, 0.9252], ["O", 0.2817, 0.8044, 0.8956], ["O", 0.233, 0.0648, 0.9005], ["O", 0.9788, 0.629, 0.6813], ["Nb", 0.9808, 0.323, 0.6635], ["Ti", 0.8853, 0.9822, 0.7042], ["Ti", 0.0843, 0.8274, 0.7681], ["O", 0.5078, 0.0068, 0.6365], ["Nb", 0.6204, 0.0647, 0.7754], ["O", 0.5099, 0.0343, 0.6906], ["Ti", 0.8774, 0.8236, 0.9362], ["Nb", 0.3638, 0.0103, 0.7213], ["O", 0.5637, 0.4352, 0.7998], ["Ti", 0.646, 0.0077, 0.9411], ["Nb", 0.1604, 0.6853, 0.6665]]}, "definitions": "The barrier for holes is the channel's valence edge less the insulator's, and that for electrons is the insulator's conduction edge less the channel's. By our own rule, the glass's valence edge passes over one filled level for every 20 anions, which in oxides usually puts it 0.2 to 0.7 eV under the highest, and with nitrogen can put it further. Its conduction edge passes over up to as many empty levels that are spread over fewer than ten atoms.", "run_times": ["r²SCAN and HSE06 on the channel's crystal (8 atoms): 8 s on 16 vCPUs (Intel Xeon).", "melt, quench and vibrations of the glass with PET-MAD, 6 runs (96 atoms): 1,550 to 1,651 s each on 4 vCPUs (AMD EPYC).", "r²SCAN relaxation of the glass in the DFT code, 6 runs (96 atoms): 234 to 542 s each on 16 vCPUs (AMD EPYC).", "levels of the glass in the DFT code, once with HSE06 and twice with dielectric-dependent PBE0, 6 runs (96 atoms): 279 to 1,022 s each on 16 vCPUs (AMD EPYC, Intel Xeon).", "melt and quench of the insulator on the channel with PET-MAD, 10 runs (276 atoms): 1,375 to 1,771 s each on 16 vCPUs (AMD EPYC).", "r²SCAN relaxation of the stack in the DFT code, 10 runs (372 atoms): 291 to 764 s each on 16 vCPUs (Intel Xeon)."]}